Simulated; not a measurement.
{"material": "amorphous SiO₂/largely crystalline HfO₂ with an oxide layer of 50% Nd and 50% W", "family": "dipole layers between amorphous silica and largely crystalline hafnia", "design": {"dopant": "W", "codopant": "Nd", "share": 50}, "added_cations_1e14_per_cm2": {"Nd": 3.63, "W": 3.63}, "method": "Learned potentials made this structure. NEP89 quenched the two films, and PET-MAD relaxed them, and then, with every mass set to 25 u, melted the middle of the stack at 5000 K, held it at 3200 K for 4.5 ps, cooled it to 1400 K in 9 ps and then to 100 K, and relaxed it. r²SCAN in our DFT code at 500 eV (PAW, Γ point, dipole correction) then relaxed it for up to 12 steps, towards 0.12 eV/Å. Atoms tagged 0 stayed where the potentials put them, and those tagged 2 moved as one body. The undoped stacks' and crystalline oxides' values were calculated beforehand in our DFT code, with the same PAW files. A threshold shift is the vacuum step of a blank, which is the same stack with a layer of HfO₂, less this stack's. The learned potential is poor for open 4f shells, so it melted La in place of Nd, and only the DFT relaxation tells the two apart. There Nd is trivalent, with its 4f electrons held in the core, so their levels are left out of the gap.", "check_against_measurements": "This method missed its check: for six elements, differences between mean shifts were 0.32 V off, where 0.25 was allowed and predicting no change gives 0.44. That supports a large change's direction, and not its size. The other quantities are unchecked. No measured shift was compared for Nd. No measured shift was compared for W.", "limits": "There is no silicon channel, gate metal or fixed charge, and the layer was put at the interface by hand. The potentials have no explicit long-range electrostatics. PET-MAD's energies favour large dipoles more than r²SCAN's do, so it probably exaggerates differences between layers. The slab's free faces can set its gap. The melt's height is fixed by an assumed volume for each oxide, which the added thickness mostly repeats.", "note": "This is one small glass. Its step scatters from glass to glass by 0.6 to 1.2 V, depending on the layer, so only the mean of many is a prediction. A state's shares are as our DFT code divides it among the atoms, and another division would give other shares.", "caution": "Some of these results are doubtful; see the notes after them.", "zero_of_the_shifts": "The blank only adds HfO₂ to HfO₂, which should shift nothing, yet its vacuum step lies 0.26 ± 0.05 V from that of the stack with no layer, for an unknown cause. So the zero of these shifts is unsure by about that much, and those from the blank were mostly more negative than the measured ones.", "threshold_shift_of_all_cells_V": {"mean": -0.322, "standard_error": 0.081, "cells": 128, "mean_from_the_stack_with_no_layer": -0.058}, "r2SCAN": {"vacuum_step_hafnia_less_silica_eV": -1.252, "slab_gap_eV": 3.522, "highest_filled_state_shares": {"O": 0.95, "Si": 0.0, "Hf": 0.05, "W": 0.0, "Nd": 0.0}, "lowest_empty_state_shares": {"O": 0.39, "Si": 0.0, "Hf": 0.04, "W": 0.53, "Nd": 0.04}, "threshold_shift_V": 0.301, "largest_force_left_eV_per_angstrom": 0.05, "dopants": {"Nd": {"effective_coordination_number": 6.31, "oxygen_bond_angstrom": 2.422, "share_of_its_oxygens_on_Si": 0.32, "share_of_its_oxygens_on_Hf": 0.36}, "W": {"effective_coordination_number": 4.33, "oxygen_bond_angstrom": 1.815, "share_of_its_oxygens_on_Si": 0.06, "share_of_its_oxygens_on_Hf": 0.35}}, "Si_O_Si_bridges": 45, "oxygens_on_one_Si": 6, "O_O_bonds": 0}, "structure_from_the_learned_potentials": {"cell_angstrom": [10.5, 10.5, 30.0], "elements": "O O O O Si O O Si O O O Si O O Si O O Si O O O O O O O O O O Si O Si O Si O O Si O Si O O O O Si O Si O O Si O O Si Si Si O O Si O O O O O Si Si O Si Si O Si Si Si O O O O O O O O O O Hf Hf Hf Hf Hf O Hf O O Hf Hf O O O O O O O O Hf O O O Hf Hf O Hf O O Hf Hf O Hf O O Hf O O O O O O Hf O O Hf Hf Hf O O Hf Hf Hf O Hf O O O O O O O O O W O O O Nd Nd O O Nd O O O W O O O O O O O O Nd W O O W", "tags": "01000010101100001000110010110110011101110110101010101000111111100011011021212121222121112212122222112212122111122221211112211211211122221111122111111111111111111111111111", "positions_angstrom": [[1.927, 1.31, 7.614], [6.496, 6.829, 12.235], [3.949, 4.829, 5.842], [0.362, 1.265, 5.493], [1.901, 1.433, 5.981], [4.692, 8.739, 5.358], [6.097, 0.176, 15.634], [2.369, 4.428, 5.972], [0.643, 1.436, 12.132], [0.579, 6.617, 7.416], [0.689, 6.482, 11.658], [6.425, 9.12, 15.902], [9.398, 4.539, 7.193], [5.057, 4.369, 8.043], [8.849, 8.543, 6.038], [2.846, 0.21, 5.466], [0.748, 9.173, 12.123], [0.757, 1.27, 8.73], [10.086, 7.746, 5.317], [2.122, 8.178, 5.837], [9.063, 10.394, 11.811], [8.667, 5.502, 11.495], [7.41, 8.107, 5.405], [7.438, 3.297, 8.419], [5.329, 2.552, 10.094], [5.612, 6.641, 6.652], [4.863, 8.356, 9.887], [2.451, 8.21, 10.59], [5.364, 5.053, 6.612], [0.115, 3.892, 11.809], [5.346, 7.304, 13.322], [6.166, 9.104, 7.476], [8.04, 3.655, 6.942], [2.619, 3.183, 12.022], [10.491, 5.142, 9.511], [8.758, 8.363, 9.209], [9.86, 1.13, 7.925], [0.16, 0.025, 11.472], [4.617, 6.085, 14.059], [1.099, 2.542, 9.731], [2.357, 2.89, 5.419], [8.213, 9.873, 9.463], [7.262, 6.174, 10.958], [6.804, 4.389, 6.131], [1.264, 2.765, 11.335], [1.598, 4.3, 7.428], [6.483, 0.381, 11.216], [5.981, 8.136, 6.169], [8.43, 2.003, 10.659], [1.528, 5.65, 5.218], [5.19, 0.931, 10.383], [9.491, 1.085, 6.338], [6.062, 3.754, 9.218], [8.904, 10.156, 5.887], [3.611, 9.394, 7.664], [0.962, 7.053, 5.899], [4.344, 8.302, 12.494], [10.214, 8.091, 9.921], [7.708, 7.29, 9.856], [0.631, 0.1, 9.895], [6.416, 4.97, 10.263], [8.012, 0.463, 10.654], [3.854, 8.893, 11.082], [8.875, 8.168, 7.612], [4.966, 9.235, 8.555], [0.256, 5.11, 7.931], [3.924, 0.061, 11.082], [10.221, 5.307, 11.089], [3.306, 9.262, 6.065], [0.911, 7.966, 11.034], [5.245, 0.301, 8.922], [8.444, 2.309, 6.118], [2.597, 6.611, 24.72], [2.61, 0.307, 21.194], [2.593, 1.362, 24.723], [7.79, 3.426, 19.418], [6.095, 9.051, 24.779], [6.055, 0.172, 21.092], [4.342, 1.401, 22.769], [5.912, 8.023, 20.376], [9.595, 5.24, 23.249], [4.345, 2.654, 24.353], [0.846, 7.903, 24.351], [9.657, 4.265, 19.456], [7.844, 7.904, 24.35], [2.7, 7.304, 17.012], [2.58, 4.203, 19.427], [2.605, 2.806, 20.939], [7.844, 1.404, 22.768], [0.845, 2.653, 24.351], [9.522, 9.974, 19.159], [2.596, 9.052, 24.782], [7.922, 8.525, 18.963], [0.846, 4.125, 22.963], [0.841, 1.402, 22.767], [2.595, 3.803, 24.78], [9.594, 6.608, 24.721], [7.842, 6.653, 22.766], [0.914, 5.739, 19.018], [8.808, 7.446, 17.343], [6.093, 6.61, 24.721], [9.595, 3.799, 24.774], [4.292, 5.646, 19.1], [2.597, 10.49, 23.254], [0.882, 6.947, 20.651], [6.095, 1.361, 24.723], [6.095, 5.24, 23.25], [9.637, 2.814, 20.927], [0.903, 0.277, 19.23], [7.985, 7.066, 20.573], [0.912, 1.651, 20.7], [7.844, 9.377, 22.963], [6.095, 10.49, 23.253], [9.596, 9.048, 24.774], [6.096, 3.802, 24.778], [4.232, 1.485, 20.636], [4.343, 6.651, 22.764], [9.622, 5.577, 21.102], [4.383, 0.14, 19.013], [0.862, 3.136, 19.155], [6.161, 5.555, 21.023], [4.345, 4.124, 22.963], [4.344, 7.902, 24.351], [2.614, 7.952, 20.149], [9.313, 4.004, 17.326], [7.845, 2.654, 24.351], [7.811, 1.805, 20.725], [5.884, 4.16, 19.499], [4.345, 9.375, 22.964], [2.571, 5.513, 21.116], [4.276, 6.865, 20.674], [6.15, 9.7, 19.243], [9.596, 10.49, 23.251], [0.849, 9.376, 22.964], [2.595, 5.239, 23.25], [7.844, 4.126, 22.962], [9.762, 8.147, 20.647], [6.406, 2.09, 13.529], [4.239, 3.008, 19.096], [5.954, 2.694, 20.944], [8.421, 6.054, 18.918], [9.595, 1.358, 24.724], [0.844, 6.651, 22.766], [2.482, 4.489, 17.257], [7.846, 4.197, 16.372], [9.517, 0.313, 21.064], [10.408, 8.56, 17.995], [9.692, 0.899, 17.415], [5.053, 6.156, 16.385], [2.428, 9.499, 18.148], [10.327, 6.349, 16.534], [7.568, 6.081, 16.197], [8.733, 2.439, 12.947], [5.047, 3.724, 15.326], [8.344, 4.065, 14.659], [5.919, 8.167, 14.641], [5.637, 1.962, 15.102], [3.92, 1.516, 14.832], [6.281, 4.558, 17.547], [7.687, 0.549, 19.115], [1.458, 10.378, 16.084], [7.99, 8.837, 16.169], [9.553, 0.844, 14.538], [0.927, 2.644, 15.55], [5.609, 8.639, 17.267], [2.878, 3.584, 14.28], [0.152, 1.073, 15.924], [7.066, 2.482, 16.342], [1.878, 5.666, 14.965], [1.575, 5.953, 16.667]]}, "structure_after_r2SCAN": {"cell_angstrom": [10.5, 10.5, 30.0], "elements": "O O O O Si O O Si O O O Si O O Si O O Si O O O O O O O O O O Si O Si O Si O O Si O Si O O O O Si O Si O O Si O O Si Si Si O O Si O O O O O Si Si O Si Si O Si Si Si O O O O O O O O O O Hf Hf Hf Hf Hf O Hf O O Hf Hf O O O O O O O O Hf O O O Hf Hf O Hf O O Hf Hf O Hf O O Hf O O O O O O Hf O O Hf Hf Hf O O Hf Hf Hf O Hf O O O O O O O O O W O O O Nd Nd O O Nd O O O W O O O O O O O O Nd W O O W", "tags": "01000010101100001000110010110110011101110110101010101000111111100011011021212121222121112212122222112212122111122221211112211211211122221111122111111111111111111111111111", "positions_angstrom": [[1.927, 1.31, 7.614], [6.469, 6.852, 12.119], [3.949, 4.829, 5.842], [0.362, 1.265, 5.493], [1.901, 1.433, 5.981], [4.692, 8.739, 5.358], [6.156, 0.253, 15.312], [2.369, 4.428, 5.972], [0.741, 1.492, 12.057], [0.579, 6.617, 7.416], [0.698, 6.521, 11.65], [6.518, 9.211, 15.59], [9.398, 4.539, 7.193], [5.057, 4.369, 8.043], [8.849, 8.543, 6.038], [2.846, 0.21, 5.466], [0.759, 9.21, 12.117], [0.757, 1.27, 8.73], [10.086, 7.746, 5.317], [2.122, 8.178, 5.837], [9.107, 10.484, 11.789], [8.681, 5.53, 11.444], [7.41, 8.107, 5.405], [7.438, 3.297, 8.419], [5.332, 2.548, 10.083], [5.612, 6.641, 6.652], [4.848, 8.358, 9.878], [2.414, 8.259, 10.519], [5.364, 5.053, 6.612], [0.162, 3.925, 11.762], [5.312, 7.314, 13.175], [6.166, 9.104, 7.476], [8.04, 3.655, 6.942], [2.709, 3.299, 11.867], [10.507, 5.169, 9.503], [8.752, 8.371, 9.199], [9.86, 1.13, 7.925], [0.208, 0.071, 11.458], [4.588, 6.085, 13.9], [1.092, 2.572, 9.681], [2.357, 2.89, 5.419], [8.219, 9.875, 9.461], [7.272, 6.169, 10.892], [6.804, 4.389, 6.131], [1.339, 2.829, 11.267], [1.598, 4.3, 7.428], [6.49, 0.347, 11.171], [5.981, 8.136, 6.169], [8.423, 2.019, 10.569], [1.528, 5.65, 5.218], [5.201, 0.931, 10.365], [9.491, 1.085, 6.338], [6.062, 3.744, 9.209], [8.904, 10.156, 5.887], [3.611, 9.394, 7.664], [0.962, 7.053, 5.899], [4.271, 8.314, 12.432], [10.194, 8.112, 9.926], [7.697, 7.278, 9.785], [0.664, 0.102, 9.879], [6.412, 4.961, 10.244], [8.021, 0.482, 10.63], [3.812, 8.928, 11.029], [8.875, 8.168, 7.612], [4.966, 9.235, 8.555], [0.256, 5.11, 7.931], [3.912, 0.088, 11.047], [10.24, 5.348, 11.075], [3.306, 9.262, 6.065], [0.897, 8.004, 11.022], [5.245, 0.305, 8.902], [8.444, 2.309, 6.118], [2.892, 6.833, 24.233], [2.921, 0.517, 20.72], [2.888, 1.584, 24.236], [8.077, 3.62, 18.991], [6.389, 9.274, 24.291], [6.344, 0.379, 20.62], [4.637, 1.624, 22.281], [6.186, 8.236, 19.97], [9.89, 5.462, 22.761], [4.64, 2.877, 23.865], [1.141, 8.126, 23.863], [9.947, 4.438, 18.955], [8.139, 8.126, 23.863], [2.872, 7.559, 16.467], [2.872, 4.398, 18.925], [2.887, 3.018, 20.447], [8.139, 1.626, 22.28], [1.14, 2.876, 23.864], [9.823, 10.156, 18.674], [2.89, 9.274, 24.295], [8.181, 8.706, 18.542], [1.141, 4.348, 22.475], [1.136, 1.625, 22.279], [2.89, 4.025, 24.293], [9.888, 6.83, 24.233], [8.137, 6.876, 22.278], [1.208, 5.92, 18.482], [9.002, 7.606, 16.898], [6.388, 6.833, 24.233], [9.89, 4.022, 24.286], [4.609, 5.876, 18.616], [2.892, 10.712, 22.766], [1.154, 7.129, 20.153], [6.389, 1.584, 24.236], [6.39, 5.462, 22.762], [9.955, 2.995, 20.415], [1.235, 0.374, 18.804], [8.259, 7.272, 20.115], [1.218, 1.829, 20.199], [8.139, 9.599, 22.475], [6.39, 10.713, 22.765], [9.89, 9.27, 24.286], [6.39, 4.024, 24.29], [4.52, 1.693, 20.151], [4.638, 6.874, 22.276], [9.95, 5.761, 20.604], [4.656, 0.338, 18.538], [1.178, 3.317, 18.633], [6.443, 5.772, 20.571], [4.639, 4.347, 22.476], [4.639, 8.124, 23.863], [2.89, 8.137, 19.621], [9.529, 4.147, 16.851], [8.14, 2.877, 23.864], [8.116, 1.982, 20.236], [6.182, 4.346, 19.098], [4.64, 9.597, 22.476], [2.861, 5.717, 20.616], [4.553, 7.088, 20.2], [6.425, 9.895, 18.81], [9.891, 10.712, 22.763], [1.144, 9.598, 22.477], [2.89, 5.462, 22.763], [8.139, 4.349, 22.474], [10.057, 8.33, 20.177], [6.624, 2.137, 13.191], [4.531, 3.216, 18.631], [6.247, 2.881, 20.498], [8.673, 6.229, 18.478], [9.89, 1.58, 24.236], [1.139, 6.873, 22.279], [2.879, 4.789, 16.732], [8.022, 4.326, 15.947], [9.802, 0.509, 20.582], [10.627, 8.727, 17.504], [10.047, 1.218, 17.121], [5.239, 6.288, 16.181], [2.768, 9.657, 17.707], [10.487, 6.493, 16.108], [7.724, 6.218, 15.839], [8.913, 2.481, 12.775], [5.392, 3.876, 14.964], [8.497, 4.229, 14.235], [5.929, 8.166, 14.454], [5.838, 2.081, 14.757], [4.103, 1.755, 14.469], [6.5, 4.646, 17.15], [7.964, 0.724, 18.636], [1.786, 10.604, 15.762], [8.098, 8.983, 15.765], [9.836, 0.983, 14.318], [1.269, 2.877, 15.18], [5.764, 8.718, 16.986], [3.213, 3.91, 14.018], [0.501, 1.321, 15.616], [7.324, 2.559, 15.965], [1.918, 5.833, 14.512], [1.756, 6.178, 16.213]]}, "notes_on_the_results": {"known_limit": "Where our DFT code holds a lanthanide's 4f shell in the core, it uses pslibrary's PAW files with an added f projector. That projector was set by agreement with VASP, so a repeat in VASP isn't wholly independent. "}, "run_times": ["melt and quench of 2 cells with the learned potential PET-MAD, 64 runs (170 atoms): 2,180 to 5,684 s each on 4 vCPUs (AMD EPYC, Intel Xeon).", "r²SCAN relaxation in our DFT code, 128 runs (170 atoms): 143 to 1,262 s each on 16 vCPUs (AMD EPYC, Intel Xeon).", "HSE06 single point in our DFT code, 4 runs (170 atoms): 430 to 771 s each on 16 vCPUs (AMD EPYC, Intel Xeon)."]}